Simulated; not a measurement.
{"fragment": "CH2CHCH", "formula": "C3H4", "face": "Mo₅Si₃(110)", "about": "Part of a network of reactions for the thermal atomic layer deposition of Mo5Si3 on itself. The slab was cut from the crystal at rev-vdW-DF2's lattice (a = 9.661, c = 4.905 Å), and is 6.8 Å thick, with its lowest 39% of atoms held and Si outermost. In rev-vdW-DF2 it had the lowest surface energy of 18 endings of 3 low-index faces that aren't polar, each in its smallest cell, at chemical potentials midway between those of the film's equilibria with its two neighbouring solids. In rev-vdW-DF2's tests of this slab with Cl, CO and an adatom, a finer k-mesh than the energies' moved an energy of adsorption by up to 0.01 eV (0.7%), a wider cell (where the site was the same) by 0.010 eV (0.5%), and more held layers by 0.11 eV (5.8%), where the percentages are of those energies' mean size.", "method": "Plane-wave PAW DFT. rev-vdW-DF2 made the structures and vibrations, from starts that learned potentials proposed, and r²SCAN+rVV10, optB88-vdW and RPBE are single points on those structures. optB88-vdW is close kin to rev-vdW-DF2, so their agreement shows little, and RPBE has no dispersion, so it binds large fragments too weakly. A star marks what is adsorbed. Each fragment is alone in its cell on a clean face, where a film that grows is crowded and rough. Energies are electronic, with no zero-point energy unless they say so. The slab is Mo30Si24, with its lowest 21 atoms held, in a cell of 1.01 nm² by 25 Å, with a dipole correction. Its k-mesh is 2×2 shifted for structures and 3×3 for energies, which are extrapolated from a Gaussian smearing of 0.2 eV. Each energy had a search for lower electronic states. rev-vdW-DF2's also tested for a magnet, and the other methods have spin only where it found one. Free molecules and solids were relaxed in rev-vdW-DF2 too, in cells and meshes of their own, and each method has one cutoff for them and the slab. Atoms count as bonded within 1.22 times the sum of their covalent radii plus 0.1 Å, and hollows of different stacking aren't told apart. Wavenumbers are with the slab held still, so by the reduced mass the stretch of a bond to one of its atoms is too low, by up to about half where that atom is much the lighter.", "search": "The learned potential PET-MAD relaxed 112 starts, which were made by docking it at random sites. It then tried 64 changes to the lowest. Another learned potential relaxed 144 more starts. DFT relaxed 5 of the proposed structures.", "known_errors": ["Against 9 binding energies of H, O and small molecules on Ru, Rh and Ir, derived from measurements, the mean absolute error was 0.33 eV (29% of the mean size) in rev-vdW-DF2, 0.49 (43%) in r²SCAN+rVV10, 0.33 (29%) in optB88-vdW and 0.29 (25%) in RPBE. In rev-vdW-DF2, all of them were too strong. RPBE's error is mostly that of NH₃ and two alkanes, which it binds too weakly or not at all. In rev-vdW-DF2, 7 differences between them of over 0.2 eV (0.61 on average) were 25% off, and 100% had the right sign. So rev-vdW-DF2 missed our pass mark (0.2 eV and 25%, with differences under 50% off and 85% right in sign). Trends between faces are barely tested. No measured case had a halogen, a precursor or a large ligand, or was on Mo or a compound.", "A random 75 early fragments were searched again, about three times as hard and from another seed. In rev-vdW-DF2 that found a state over 0.1 eV lower (3% of a mean formation energy) in 6 of them, by at most 0.8 eV. The larger ones among them had had about 50 to 65 starts on PET-MAD, where later ones have 112."], "first_starts_that_became_something_else_on_PET-MAD": {"cyclo[CH2CHCH]*": 3, "CH2CCH* + H*": 1}, "formation_energy_eV": {"reaction": "3 CH4(g) → CH2CHCH* + 4 H2(g)", "rev-vdW-DF2": 2.53, "r²SCAN+rVV10": 2.83, "optB88-vdW": 2.54, "RPBE": 3.59, "range": "1.06 eV, 37% of their mean size (0.30 eV without RPBE)", "signs": "agree"}, "in_rev-vdW-DF2": {"bonded": "C to 1 Mo and 1 Si; C to 1 Mo; C to 1 Si", "bonds_to_the_slab_Å": {"C1–Si(s)": [1.86], "C1–Mo(s)": [2.42], "C3–Mo(s)": [2.58], "C5–Si(s)": [1.92]}, "own_bonds_Å": {"C1–H2": 1.09, "C1–C3": 1.39, "C3–H4": 1.1, "C3–C5": 1.5, "C5–H6": 1.1, "C5–H7": 1.1}, "bader_charge_e": -1.41, "bader_charges_e": {"C1": -0.84, "H2": 0.05, "C3": -0.11, "H4": 0.05, "C5": -0.61, "H6": 0.02, "H7": 0.03}, "work_function_eV": {"clean": 4.92, "with_it": 4.39}, "d_band_centre_of_the_bonded_atoms_when_clean_eV": -0.32, "largest_move_of_a_slab_atom_Å": 0.16, "poses_and_their_eV_above_it_on_the_structures_mesh": [["C to 1 Mo and 1 Si; C to 1 Mo; C to 1 Si", 0.0], ["C to 2 Mo and 1 Si; H to 1 Mo; C to 1 Mo; C to 1 Si", 0.09], ["C to 2 Mo; C to 1 Mo; C to 1 Si", 0.1], ["C to 1 Si (×2)", 0.24]], "structure_Å": "C1 0.00 0.00 1.13; H2 0.22 -1.05 1.35; C3 -1.17 0.57 1.61; H4 -1.89 -0.06 2.14; C5 -1.24 2.06 1.76; H6 -2.27 2.41 1.97; H7 -0.59 2.42 2.58; Mo(s) -1.26 0.16 -0.93; Si(s) 1.20 0.91 0.02; Si(s) -0.76 2.74 0.04"}, "run_times": ["a search for a fragment's poses with the learned potential PET-MAD (61 atoms): 445 s on 16 vCPUs (AMD EPYC).", "relaxations with a learned potential, and not DFT (61 atoms): 22 s on one shared H100.", "rev-vdW-DF2 relaxation of a slab, 6 runs (54 to 61 atoms): 20 to 147 s each on 16 vCPUs (AMD EPYC, Intel Xeon).", "rev-vdW-DF2 single point on a slab, with a search for lower electronic states, 4 runs (54 to 61 atoms): 17 to 336 s each on 16 vCPUs (AMD EPYC, Intel Xeon).", "r²SCAN+rVV10 single point on a slab, with a search for lower electronic states, 2 runs (54 to 61 atoms): 51 to 100 s each on 16 vCPUs (AMD EPYC).", "optB88-vdW single point on a slab, with a search for lower electronic states, 2 runs (54 to 61 atoms): 36 to 41 s each on 16 vCPUs (AMD EPYC, Intel Xeon).", "RPBE single point on a slab, with a search for lower electronic states, 2 runs (54 to 61 atoms): 41 to 72 s each on 16 vCPUs (Intel Xeon).", "rev-vdW-DF2 force constants of an adsorbate by finite differences in the DFT code, 2 runs (61 atoms): 210 to 342 s each on 16 vCPUs (AMD EPYC, Intel Xeon)."]}